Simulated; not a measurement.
{"formula": "C9H19B10N", "space_group": "P-1", "property": "refractive index and optical absorption", "method": {"name": "r²SCAN+rVV10 by independent particles, moved to HSE06's gap, without excitons, local fields, phonons or spin–orbit coupling", "program": "dft", "known_error": "In our tests on three crystals of molecules or rare-gas atoms the refractive index was 6 to 9% too high, partly because their relaxed cells are denser than the measured ones."}, "notes": ["The onsets rest on HSE06's gap, which is too narrow in such crystals, and leave out excitons, which lower a real edge and so take back much of that error, or reverse it. In our two tests, that gap lay 0.3 and 0.4 eV above the measured edge of absorption.", "Coordinates of k are in the reciprocal axes of the conventional cell.", "The remaining notes are on the crystal's structure and ground state.", "In a crystal of molecules, the gap in r²SCAN+rVV10 was typically 35 to 45% narrower than by G₀W₀ in our tests."], "structure": {"cell": {"a": 7.218, "b": 7.684, "c": 12.451, "alpha": 81.73, "beta": 78.64, "gamma": 87.36}, "sites": [["C", "2i", 0.0368, 0.2618, 0.4219], ["C", "2i", 0.0418, 0.4994, 0.2722], ["C", "2i", 0.1293, 0.4342, 0.6736], ["C", "2i", 0.1316, 0.6713, 0.5232], ["C", "2i", 0.1233, 0.3476, 0.3196], ["C", "2i", 0.2147, 0.5211, 0.5707], ["C", "2i", 0.2204, 0.2701, 0.7218], ["C", "2i", 0.3026, 0.4439, 0.8887], ["C", "2i", 0.3148, 0.2724, 0.8378], ["H", "2i", 0.001, 0.0609, 0.6829], ["H", "2i", 0.0309, 0.7836, 0.106], ["H", "2i", 0.1012, 0.144, 0.459], ["H", "2i", 0.0812, 0.8244, 0.8915], ["H", "2i", 0.1114, 0.5642, 0.1924], ["H", "2i", 0.1985, 0.7359, 0.4428], ["H", "2i", 0.0773, 0.3849, 0.0137], ["H", "2i", 0.2321, 0.5439, 0.8383], ["H", "2i", 0.2554, 0.2965, 0.2765], ["H", "2i", 0.2639, 0.0688, 0.0135], ["H", "2i", 0.2799, 0.3488, 0.0517], ["H", "2i", 0.3094, 0.982, 0.342], ["H", "2i", 0.3455, 0.4696, 0.5268], ["H", "2i", 0.3462, 0.7964, 0.6694], ["H", "2i", 0.3671, 0.8093, 0.1272], ["H", "2i", 0.3729, 0.1742, 0.5415], ["H", "2i", 0.4473, 0.487, 0.8807], ["H", "2i", 0.4606, 0.5947, 0.3269], ["H", "2i", 0.4913, 0.1975, 0.1221], ["B", "2i", 0.1118, 0.1603, 0.8465], ["B", "2i", 0.1368, 0.0668, 0.722], ["B", "2i", 0.1839, 0.9382, 0.8438], ["B", "2i", 0.293, 0.0728, 0.9165], ["B", "2i", 0.3375, 0.9228, 0.715], ["B", "2i", 0.3564, 0.1363, 0.6385], ["B", "2i", 0.4331, 0.9269, 0.8352], ["B", "2i", 0.4614, 0.2724, 0.7125], ["B", "2i", 0.4609, 0.9486, 0.2918], ["B", "2i", 0.4885, 0.8576, 0.1669], ["N", "2i", 0.209, 0.4339, 1.0033]], "relaxed_in": "r²SCAN+rVV10", "starting_structure": "a measured one from the Crystallography Open Database"}, "values": {"refractive_index_at_long_wavelengths": 1.79, "electronic_permittivity": 3.21, "refractive_index_at_589_nm": 1.83, "refractive_index_at_589_nm_by_polarisation": {"at 47° from b": 1.72, "at 47° from c": 1.85, "at 43° from b": 1.9}, "birefringence_at_long_wavelengths": 0.159, "birefringence_at_589_nm": 0.18, "abbe_number": 33, "onset_of_direct_absorption_at_1_per_μm_eV": 5.19, "onset_above_band_gap_eV": 0.08, "onset_of_direct_absorption_at_10_per_μm_eV": 5.19, "direct_absorption_at_589_nm_per_μm": 0, "efficiency_of_an_ideal_solar_cell_0.5_μm_thick_by_direct_absorption_percent": 0.0}, "ground_state": {"method": "r²SCAN+rVV10", "program": "dft", "energy_above_hull_meV_per_atom": 174, "magnetic_order": "none"}, "notes_on_the_results": {"notes": ["Every transition is moved up by 0.83 eV, which makes the least direct gap 5.19 eV, as in HSE06. The band gap in HSE06 is 5.11 eV, and without phonons nothing is absorbed between the two.", "The transition across r²SCAN+rVV10's least direct gap, at a point near k = (0.26, 0.23, −0.09), is weak: its Kane energy 2|p|²/m is 0.54 eV, as a mean over polarisations. The first transition at that point whose mean Kane energy is 1 eV or more lies 0.35 eV higher. But absorption is strong just above that gap, so the transition across the least direct gap doesn't describe the edge.", "Some polarisation reaches 1 per μm at 5.19 eV, and at 5.31 eV all of them do, a spread of 0.13 eV. The first polarisation lies at 42° from c and the last at 37° from b, 89° apart.", "Up to 12 eV, the mean ε₂, smoothed by 0.1 eV, has peaks of 3.4 at 5.9 eV, 1.2 at 7.2 eV, 3.9 at 8.6 eV and 4.2 at 11.3 eV.", "The remaining notes are on the crystal's structure and ground state.", "Its volume ends 5% smaller than in the measured structure from which it began. The calculation leaves out thermal and zero-point expansion."]}, "run_times": {"this_property": ["HSE06 single point with band energies (78 atoms, 12 k-points, bands at 8 k-points): 42 s on 32 vCPUs (Intel Xeon).", "r²SCAN+rVV10 single point with independent-particle optics (78 atoms, 32 k-points, 16-point k-mesh for the optics, 263 bands, k·p interpolation between the k-points): 64 s on 16 vCPUs (Intel Xeon).", "r²SCAN+rVV10 single point with independent-particle optics (78 atoms, 32 k-points, 1 k-point for the optics, 112 empty bands): 79 s on 16 vCPUs (Intel Xeon).", "Together these used 61 vCPU-minutes."]}}